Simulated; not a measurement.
{"material": "P6/mmm TaB₂(10-12) on Pm-3m LaSn₃(100)", "family": "joints between two conductors", "design": {"substrate": "LaSn3", "film": "TaB2", "fit": 1}, "method": "One abrupt interface between two stoichiometric slabs in vacuum, at 0 K, with the film strained to the substrate. Indices are on the axes of each space group's standard setting. Each crystal was relaxed beforehand in r²SCAN+rVV10 in VASP. The learned potential PET-MAD ranked its faces and endings, and with D3 chose the arrangement, and but for magnetic metals and some other magnets set the film's thinning and inner displacements and each slab's far face, which DFT holds as they are. r²SCAN+rVV10 in our DFT code (PAW, 480 eV, dipole correction) relaxed up to 6 Å on each side of the interface, and the same atoms of each slab alone, for up to three pairs of endings. The values are those of the pair with the highest work of separation less the cost of its two cuts, which is the potential's less what the bare slabs gain in DFT.", "check_against_measurements": {"summary": "The works were compared with published values for 30 pairs. The 6 pairs of solid elements, whose values rest on estimated surface energies, were 0.27 J/m² off (root mean square), but the 24 of a metal on a carbide, nitride or boride, mostly measured as liquid drops and then raised by 28% (the median by which the solid metals' calculated surface energies exceed their liquids' measured surface tensions), were 1.3 J/m² too high on average, and their differences hardly beat predicting none (1.15 against 1.26 J/m²). The work functions of 41 faces, nearly all of elements, were 0.31 eV off, and 0.11 eV too low on average. Works between other compounds, and the distance, are unchecked. About a fifth of the library was added after this comparison: most of its magnets, ordered alloys and semimetals, every crystal of over 24 atoms, and those with Pr, Nd or a noble gas.", "properties": {"work of separation": {"bar": "missed, with an error in a change of 1.18 J/m², against a bar of 0.45 and 1.44 for predicting no change", "least_change_taken_as_resolved": "1.45 J/m²"}, "contact potential": {"bar": "missed, with an error in a change of 0.41 eV, against a bar of 0.30 and 0.82 for predicting no change", "least_change_taken_as_resolved": "0.45 eV"}}}, "warnings": ["Nothing tests how far the two crystals would react in time, or whether this interface could be grown. Other faces, endings or oxygen contents can give very different values."], "substrate": {"formula": "LaSn3", "space_group": "Pm-3m", "lattice_lengths_A": [4.781, 4.781, 4.781], "face": "(100)", "cells_in_the_ending": 1, "outer_planes_before_relaxing": "Sn₂, LaSn at 2.4 Å", "on_the_relaxed_bare_face": "each element's outermost atom lies at a depth of 0.0 Å for Sn and 2.6 Å for La", "bare_work_function_eV": 4.47}, "film": {"formula": "TaB2", "space_group": "P6/mmm", "lattice_lengths_A": [3.082, 3.082, 3.31], "face": "(10-12)", "cells_in_the_ending": 1, "outer_planes_before_relaxing": "Ta, B at 0.5 Å, B at 0.9 Å, Ta at 1.4 Å", "on_the_relaxed_bare_face": "each element's outermost atom lies at a depth of 0.0 Å for Ta and 0.2 Å for B", "note": "The lattice lengths are the unstrained crystal's, and the bare levels the strained film's.", "bare_work_function_eV": 4.1}, "fit": "5 cells of TaB₂(10-12) on 4 of LaSn₃(100), with [4-2-2-3] along [011], in 91.4 Å² and 168 atoms; the film is strained by −1.9% and −3.7% in the plane and +1.3% along its normal", "values": {"work_of_separation_J_per_m2": 2.59, "shortest_distance_across_A": 2.71, "contact_potential_eV": -0.37}, "standard_errors": {}, "definitions": {"work_of_separation_J_per_m2": "The energy to part the interface into two relaxed slabs, with the film still strained.", "shortest_distance_across_A": "The shortest distance between an atom of the substrate and one of the film.", "contact_potential_eV": "The film's work function less the substrate's, on the bare faces that join."}, "search": ["the learned potential PET-MAD, with D3's dispersion, relaxed 32 placings of 4 pairs of endings, and has a work of separation of 2.68 J/m² for this one", "LaSn₃ ends, before relaxing and in one cell of its face, in Sn₂, LaSn at 2.4 Å", "TaB₂ ends, before relaxing and in one cell of its face, in Ta, B at 0.5 Å, B at 0.9 Å, Ta at 1.4 Å"], "other_endings": ["in the same DFT with LaSn₃ ending in LaSn, Sn₂ at 2.4 Å, which ranks 0.08 J/m² behind: contact potential +0.75 eV and work of separation 2.50 J/m², with a bare work function of 3.35 eV for LaSn₃ and B–La nearest across (its joined cell's furthest atom, of Sn, moved 1.10 Å; less sure, for a slab that may have changed form)", "in the same DFT with LaSn₃ ending in LaSn, Sn₂ at 2.4 Å and TaB₂ ending in B, B at 0.5 Å, Ta at 0.9 Å, B at 1.4 Å, which ranks 0.52 J/m² behind: contact potential +1.71 eV and work of separation 2.07 J/m², with a bare work function of 3.35 eV for LaSn₃, a bare work function of 5.06 eV for TaB₂ and B–Sn nearest across (its joined cell's furthest atom, of La, moved 0.70 Å)"], "bonding": "shortest distance across 2.71 Å (B–Sn, the film's atom first); contacts within 1.17 times their covalent radii and 0.7 Å of both atoms' shortest: Ta–Sn 21.9 per nm² at 2.80–3.37 Å", "structure": {"cell_A": [[4.781, 4.781, 0.0], [-9.562, 9.562, 0.0], [0.0, 0.0, 38.4]], "symbols": "La Sn Sn Sn La Sn Sn Sn La Sn Sn Sn La Sn Sn Sn La Sn Sn Sn La Sn Sn Sn La Sn Sn Sn La Sn Sn Sn La Sn Sn Sn La Sn Sn Sn La Sn Sn Sn La Sn Sn Sn B B Ta B B Ta B B Ta B B Ta B B Ta B B Ta B B Ta B B Ta B B Ta B B Ta B B Ta B B Ta B B Ta B B Ta B B Ta B B Ta B B Ta B B Ta B B Ta B B Ta B B Ta B B Ta B B Ta B B Ta B B Ta B B Ta B B Ta B B Ta B B Ta B B Ta B B Ta B B Ta B B Ta B B Ta B B Ta B B Ta B B Ta B B Ta B B Ta B B Ta", "substrate_atoms": 48, "positions_from_the_learned_potential_A": [[-0.01, 9.56, 7.04], [-2.4, 7.17, 7.04], [-4.78, 7.17, 9.3], [-2.39, 4.79, 9.3], [-4.78, 4.78, 11.64], [-2.39, 7.17, 11.64], [-4.78, 7.17, 14.03], [-2.39, 4.78, 14.03], [-0.06, 9.54, 16.47], [-2.44, 7.18, 16.11], [-5.75, 7.43, 19.02], [-2.22, 5.55, 18.53], [-4.79, 9.56, 7.04], [-2.4, 11.95, 7.04], [-4.78, 11.96, 9.3], [-2.39, 9.57, 9.3], [-4.78, 9.56, 11.64], [-2.39, 11.95, 11.64], [-4.78, 11.95, 14.03], [-2.39, 9.56, 14.03], [-4.82, 9.49, 16.36], [-2.41, 11.95, 16.13], [-3.96, 11.7, 18.61], [-2.18, 8.84, 19.02], [4.77, 4.78, 7.04], [2.38, 2.39, 7.04], [0.0, 2.39, 9.3], [-7.17, 9.57, 9.3], [0.0, 0.0, 11.64], [2.39, 2.39, 11.64], [0.0, 2.39, 14.03], [-7.17, 9.56, 14.03], [-0.01, 0.05, 16.75], [-7.1, 11.94, 16.24], [-0.8, 2.73, 18.68], [-7.0, 10.34, 19.08], [-0.01, 4.78, 7.04], [2.38, 7.17, 7.04], [0.0, 7.17, 9.3], [2.39, 4.79, 9.3], [0.0, 4.78, 11.64], [2.39, 7.17, 11.64], [0.0, 7.17, 14.03], [2.39, 4.78, 14.03], [0.07, 4.81, 16.34], [-2.39, 2.41, 16.13], [0.71, 6.81, 19.02], [1.98, 3.94, 18.92], [-6.22, 9.09, 31.36], [-5.0, 7.9, 31.11], [-7.11, 7.2, 30.49], [-4.55, 11.24, 30.26], [-3.41, 10.02, 29.77], [-5.55, 9.31, 29.12], [-7.77, 8.57, 28.68], [-6.58, 7.37, 28.21], [-3.98, 11.43, 27.77], [-5.19, 7.84, 27.26], [-4.03, 6.63, 26.8], [-7.17, 8.77, 26.34], [-4.58, 12.82, 25.86], [-3.42, 11.62, 25.39], [-4.65, 8.02, 24.9], [-6.83, 7.29, 24.43], [-5.66, 6.09, 23.97], [-4.01, 13.01, 23.49], [-5.23, 9.42, 22.98], [-5.0, 11.08, 22.53], [-6.24, 7.48, 22.1], [-3.58, 11.56, 21.52], [-2.43, 10.34, 21.18], [-4.56, 9.64, 20.68], [2.39, 2.39, 31.36], [-5.96, 10.77, 31.11], [-8.06, 10.07, 30.49], [4.05, 4.54, 30.26], [-4.36, 12.89, 29.77], [-6.51, 12.18, 29.12], [0.84, 1.88, 28.68], [-7.53, 10.24, 28.21], [4.63, 4.73, 27.77], [-6.15, 10.7, 27.26], [-4.98, 9.5, 26.8], [1.43, 2.07, 26.34], [-0.75, 1.34, 25.86], [-9.15, 9.7, 25.39], [-5.6, 10.88, 24.89], [-7.78, 10.15, 24.43], [-6.61, 8.96, 23.96], [-0.19, 1.53, 23.5], [-6.19, 12.28, 23.01], [3.6, 4.39, 22.55], [-7.2, 10.35, 22.09], [-9.32, 9.65, 21.45], [-8.18, 8.43, 21.18], [-5.57, 12.5, 20.76], [1.43, 5.26, 31.36], [2.65, 4.07, 31.11], [0.54, 3.37, 30.49], [-1.69, 2.63, 30.26], [-0.54, 1.42, 29.77], [2.1, 5.48, 29.12], [-0.12, 4.75, 28.68], [1.07, 3.55, 28.21], [-1.11, 2.82, 27.77], [2.46, 4.01, 27.26], [-5.94, 12.37, 26.8], [0.48, 4.94, 26.34], [-1.71, 4.22, 25.87], [-0.55, 3.01, 25.39], [3.01, 4.19, 24.9], [0.83, 3.46, 24.44], [2.0, 2.26, 23.97], [-1.14, 4.4, 23.51], [2.42, 5.59, 23.02], [-2.13, 2.48, 22.57], [1.41, 3.67, 22.12], [-0.7, 2.96, 21.54], [0.43, 1.74, 21.2], [3.07, 5.83, 20.78], [0.48, 8.13, 31.36], [1.69, 6.94, 31.11], [-0.41, 6.24, 30.49], [-2.64, 5.5, 30.26], [-1.49, 4.29, 29.77], [1.14, 8.35, 29.12], [-1.07, 7.62, 28.68], [0.12, 6.42, 28.21], [-2.06, 5.69, 27.77], [1.5, 6.88, 27.26], [2.67, 5.67, 26.8], [-0.48, 7.81, 26.34], [-2.66, 7.09, 25.86], [-1.51, 5.88, 25.39], [2.05, 7.06, 24.91], [-0.13, 6.33, 24.44], [1.04, 5.13, 23.98], [-2.1, 7.27, 23.51], [-3.31, 3.68, 23.03], [-3.08, 5.35, 22.56], [0.46, 6.53, 22.12], [-1.65, 5.82, 21.55], [-0.52, 4.62, 21.22], [-2.66, 3.89, 20.79], [-5.26, 6.22, 31.36], [-4.05, 5.03, 31.11], [-1.37, 9.11, 30.49], [-3.6, 8.37, 30.26], [-2.45, 7.16, 29.77], [-4.59, 6.44, 29.12], [-2.03, 10.48, 28.68], [-0.84, 9.29, 28.21], [-3.02, 8.56, 27.77], [-4.24, 4.97, 27.26], [-3.07, 3.76, 26.8], [-1.44, 10.68, 26.34], [-3.62, 9.95, 25.86], [-2.46, 8.75, 25.39], [-3.69, 5.15, 24.9], [-1.09, 9.21, 24.44], [0.08, 8.0, 23.98], [-3.06, 10.14, 23.5], [-4.27, 6.55, 23.01], [-4.05, 8.22, 22.54], [-0.5, 9.4, 22.13], [-2.63, 8.69, 21.59], [-1.46, 7.48, 21.2], [-3.58, 6.76, 20.77]], "relaxed_positions_A": [[-0.01, 9.56, 7.04], [-2.4, 7.17, 7.04], [-4.78, 7.17, 9.3], [-2.39, 4.79, 9.3], [-4.78, 4.78, 11.64], [-2.39, 7.17, 11.64], [-4.78, 7.17, 14.03], [-2.39, 4.78, 14.03], [-0.0, 9.55, 16.66], [-2.4, 7.19, 16.1], [-5.81, 7.38, 19.09], [-2.12, 5.6, 18.6], [-4.79, 9.56, 7.04], [-2.4, 11.95, 7.04], [-4.78, 11.96, 9.3], [-2.39, 9.57, 9.3], [-4.78, 9.56, 11.64], [-2.39, 11.95, 11.64], [-4.78, 11.95, 14.03], [-2.39, 9.56, 14.03], [-4.82, 9.5, 16.34], [-2.39, 11.91, 16.12], [-4.01, 11.75, 18.61], [-2.3, 8.87, 18.97], [4.77, 4.78, 7.04], [2.38, 2.39, 7.04], [0.0, 2.39, 9.3], [-7.17, 9.57, 9.3], [0.0, 0.0, 11.64], [2.39, 2.39, 11.64], [0.0, 2.39, 14.03], [-7.17, 9.56, 14.03], [0.05, 0.05, 16.59], [-7.09, 11.98, 16.26], [-0.72, 2.68, 18.73], [-7.04, 10.32, 19.14], [-0.01, 4.78, 7.04], [2.38, 7.17, 7.04], [0.0, 7.17, 9.3], [2.39, 4.79, 9.3], [0.0, 4.78, 11.64], [2.39, 7.17, 11.64], [0.0, 7.17, 14.03], [2.39, 4.78, 14.03], [0.08, 4.79, 16.35], [-2.38, 2.43, 16.16], [0.71, 6.86, 19.08], [2.05, 3.95, 18.94], [-6.29, 9.06, 31.46], [-5.08, 7.88, 31.21], [-7.18, 7.18, 30.58], [-4.63, 11.21, 30.35], [-3.48, 10.0, 29.87], [-5.63, 9.29, 29.22], [-7.84, 8.55, 28.78], [-6.65, 7.35, 28.31], [-4.05, 11.41, 27.86], [-5.27, 7.81, 27.36], [-4.1, 6.61, 26.89], [-7.25, 8.75, 26.43], [-4.64, 12.8, 25.95], [-3.47, 11.6, 25.47], [-4.7, 8.01, 24.99], [-6.86, 7.28, 24.52], [-5.69, 6.08, 24.03], [-4.06, 12.99, 23.6], [-5.26, 9.41, 23.04], [-5.03, 11.07, 22.59], [-6.27, 7.47, 22.18], [-3.6, 11.55, 21.58], [-2.45, 10.34, 21.23], [-4.57, 9.64, 20.73], [2.31, 2.37, 31.46], [-6.04, 10.74, 31.21], [-8.14, 10.04, 30.58], [3.97, 4.52, 30.35], [-4.44, 12.87, 29.87], [-6.58, 12.16, 29.22], [0.76, 1.86, 28.78], [-7.61, 10.22, 28.31], [4.55, 4.71, 27.86], [-6.23, 10.68, 27.36], [-5.06, 9.48, 26.89], [1.36, 2.05, 26.43], [-0.81, 1.33, 25.95], [-9.21, 9.68, 25.48], [-5.66, 10.87, 24.99], [-7.82, 10.14, 24.52], [-6.65, 8.95, 24.03], [-0.23, 1.52, 23.61], [-6.21, 12.27, 23.07], [3.58, 4.39, 22.62], [-7.24, 10.33, 22.18], [-9.35, 9.64, 21.54], [-8.21, 8.43, 21.24], [-5.57, 12.5, 20.81], [1.36, 5.24, 31.46], [2.57, 4.05, 31.21], [0.47, 3.35, 30.58], [-1.76, 2.61, 30.35], [-0.62, 1.4, 29.87], [2.02, 5.46, 29.22], [-0.19, 4.72, 28.78], [1.0, 3.53, 28.31], [-1.19, 2.8, 27.86], [2.38, 3.99, 27.36], [-6.02, 12.35, 26.89], [0.4, 4.92, 26.43], [-1.77, 4.2, 25.96], [-0.6, 2.99, 25.48], [2.95, 4.17, 25.0], [0.79, 3.45, 24.53], [1.96, 2.25, 24.04], [-1.18, 4.4, 23.62], [2.4, 5.59, 23.08], [-2.16, 2.48, 22.63], [1.37, 3.66, 22.22], [-0.73, 2.96, 21.63], [0.4, 1.74, 21.25], [3.06, 5.84, 20.82], [0.4, 8.11, 31.46], [1.61, 6.92, 31.21], [-0.49, 6.22, 30.58], [-2.72, 5.48, 30.35], [-1.57, 4.26, 29.87], [1.07, 8.33, 29.22], [-1.15, 7.59, 28.78], [0.04, 6.4, 28.31], [-2.14, 5.67, 27.86], [1.42, 6.86, 27.36], [2.59, 5.65, 26.89], [-0.56, 7.79, 26.43], [-2.73, 7.07, 25.95], [-1.56, 5.87, 25.49], [2.0, 7.05, 25.0], [-0.17, 6.33, 24.53], [1.0, 5.12, 24.05], [-2.14, 7.27, 23.61], [-3.34, 3.68, 23.08], [-3.11, 5.35, 22.61], [0.42, 6.53, 22.21], [-1.66, 5.83, 21.6], [-0.53, 4.61, 21.29], [-2.66, 3.9, 20.81], [-5.34, 6.19, 31.46], [-4.12, 5.01, 31.21], [-1.45, 9.09, 30.58], [-3.68, 8.34, 30.35], [-2.53, 7.13, 29.87], [-4.67, 6.42, 29.22], [-2.11, 10.46, 28.78], [-0.92, 9.26, 28.31], [-3.1, 8.54, 27.86], [-4.31, 4.94, 27.36], [-3.15, 3.74, 26.89], [-1.51, 10.66, 26.43], [-3.68, 9.94, 25.95], [-2.51, 8.73, 25.48], [-3.74, 5.14, 25.0], [-1.12, 9.2, 24.53], [0.05, 7.99, 24.05], [-3.1, 10.13, 23.6], [-4.3, 6.55, 23.06], [-4.08, 8.21, 22.6], [-0.53, 9.39, 22.22], [-2.65, 8.68, 21.66], [-1.48, 7.49, 21.26], [-3.59, 6.76, 20.79]], "largest_force_eV_per_A": 0.044}, "run_times": ["structure search with the learned potential PET-MAD and D3 (168 atoms): 314 s on 16 vCPUs (AMD EPYC).", "r²SCAN+rVV10 relaxation of a slab in our DFT code, 7 runs (48 to 168 atoms): 117 to 590 s each on 16 vCPUs (AMD EPYC, Intel Xeon).", "r²SCAN+rVV10 single point of a slab in our DFT code, 3 runs (168 atoms): 172 to 301 s each on 60 vCPUs (AMD EPYC, Intel Xeon).", "r²SCAN+rVV10 single point of a slab in our DFT code, 4 runs (48 to 120 atoms): 81 to 126 s each on 16 vCPUs (AMD EPYC, Intel Xeon)."]}